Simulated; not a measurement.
{"formula": "AgAuTe4", "space_group": "P2/c", "property": "band gap", "method": {"name": "HSE06, without phonons or spin–orbit coupling, but for the values that name the coupling", "program": "dft", "known_error": "In our tests HSE06 closed several narrow gaps, of up to 0.3 eV, and an optical one of 0.75 eV. A zero can also be false where the real crystal has a lower symmetry."}, "notes": ["The calculation keeps the crystal's symmetry, so it could miss a gap that needs orbitals or charges to order, or atoms to pair.", "The remaining notes are on the crystal's structure and ground state.", "r²SCAN+rVV10 puts Cu's and Ag's filled d levels too high, so such a compound's gap is typically 0.6 to 1.1 eV too narrow, and can close."], "structure": {"cell": {"a": 8.928, "b": 4.51, "c": 10.204, "beta": 124.06}, "sites": [["Ag", "2e", 0, 0.0196, 0.25], ["Au", "2b", 0.5, 0.5, 0], ["Te", "4g", 0.2036, 0.4686, 0.2046], ["Te", "4g", 0.3071, 0.0992, 0.0453]], "relaxed_in": "r²SCAN+rVV10", "starting_structure": "a measured one from the Crystallography Open Database"}, "values": {"band_gap_eV": 0.0, "band_gap_with_spin_orbit_eV": 0.0}, "measured": ["Measured: band gap 0 eV (metallic, no gap)."], "ground_state": {"method": "r²SCAN+rVV10", "program": "dft", "energy_above_hull_meV_per_atom": 0, "band_gap_eV": 0.0, "band_gap_with_spin_orbit_eV": 0.0, "magnetic_order": "none"}, "notes_on_the_results": {"notes": ["The bands touch, cross or nearly do, so any gap is under 0.05 eV.", "The band edges aren't followed once the gap has closed, so how far the bands overlap or have crossed is unknown.", "When HSE06 is made self-consistent with spin–orbit coupling, any gap is still under 0.05 eV."]}, "run_times": {"this_property": ["HSE06 single point with band energies (12 atoms, 48 k-points, bands at 8 k-points): 60 s on 16 vCPUs (AMD EPYC).", "HSE06 single point (12 atoms, 48 k-points): 2.4 min on 16 vCPUs (AMD EPYC).", "HSE06+SOC single point with band energies (12 atoms, 48 k-points, bands at 2 k-points): 11 min on 16 vCPUs (AMD EPYC).", "Together these used 3.7 vCPU-hours."]}}